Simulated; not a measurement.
{"formula": "Cu3(P2O7)2", "space_group": "P-1", "property": "electric field gradients and quadrupole couplings", "method": {"name": "r²SCAN", "program": "dft", "known_error": "In our tests on 74 crystals, none a known magnet or with a U, 83 quadrupole couplings lay typically 10% from the measured ones, but small ones can be far off, and in four salts with nearly degenerate d orbitals Fe's Mössbauer splittings were mostly 1.6 to 3 times too large."}, "notes": ["The gradients are for atoms at rest. Vzz is the tensor's principal value of largest size. A coupling is the size of eQVzz/h, for the isotope's tabulated quadrupole moment Q (Stone, IAEA, INDC(NDS)-0833, 2021). A site's number counts its element's sites in the structure's order.", "The gradients are those of the magnetic state, whose order, uneven filling of the orbitals or slight distortion can give a site a gradient or an asymmetry that the structure's symmetry forbids. Where it makes a site's atoms differ, the largest is given. An NQR line leaves out the hyperfine field of that order, which would split it.", "The remaining notes are on the crystal's structure and ground state.", "r²SCAN can choose the wrong magnetic order, or give one to a crystal that really has none."], "caution": "Some of these results are doubtful; see the notes after them.", "values": {"sites": {"Cu1": {"Vzz_1e21_V_per_m2": -12.8, "asymmetry": 0.02, "Vzz_axis": "at 89° to its shortest bond (to O)", "isotope": "63Cu", "quadrupole_coupling_size_MHz": 67.9, "highest_NQR_line_MHz": 34.0}, "Cu2": {"Vzz_1e21_V_per_m2": -19.0, "asymmetry": 0.06, "Vzz_axis": "at 85° to its shortest bond (to O)", "isotope": "63Cu", "quadrupole_coupling_size_MHz": 101, "highest_NQR_line_MHz": 50.5}, "P1": {"Vzz_1e21_V_per_m2": 4.77, "asymmetry": 0.69}, "P2": {"Vzz_1e21_V_per_m2": 4.98, "asymmetry": 0.49}, "O1": {"Vzz_1e21_V_per_m2": 9.6, "asymmetry": 0.29, "isotope": "17O", "quadrupole_coupling_size_MHz": 5.94, "highest_NQR_line_MHz": 1.75}, "O2": {"Vzz_1e21_V_per_m2": 11.5, "asymmetry": 0.88, "isotope": "17O", "quadrupole_coupling_size_MHz": 7.11, "highest_NQR_line_MHz": 1.92}, "O3": {"Vzz_1e21_V_per_m2": 12.6, "asymmetry": 0.69, "isotope": "17O", "quadrupole_coupling_size_MHz": 7.78, "highest_NQR_line_MHz": 2.17}, "O4": {"Vzz_1e21_V_per_m2": 12.5, "asymmetry": 0.81, "isotope": "17O", "quadrupole_coupling_size_MHz": 7.72, "highest_NQR_line_MHz": 2.11}, "O5": {"Vzz_1e21_V_per_m2": 13.9, "asymmetry": 0.4, "isotope": "17O", "quadrupole_coupling_size_MHz": 8.58, "highest_NQR_line_MHz": 2.5}, "O6": {"Vzz_1e21_V_per_m2": 11.6, "asymmetry": 0.97, "isotope": "17O", "quadrupole_coupling_size_MHz": 7.2, "highest_NQR_line_MHz": 1.91}, "O7": {"Vzz_1e21_V_per_m2": 10.4, "asymmetry": 0.13, "isotope": "17O", "quadrupole_coupling_size_MHz": 6.42, "highest_NQR_line_MHz": 1.92}}}, "structure": {"cell": {"a": 4.564, "b": 7.156, "c": 8.121, "alpha": 72.32, "beta": 76.46, "gamma": 76.07}, "sites": [["Cu", "1a", 0, 0, 0], ["Cu", "2i", 0.0241, 0.735, 0.4556], ["P", "2i", 0.3558, 0.3427, 0.7814], ["P", "2i", 0.4059, 0.7686, 0.7029], ["O", "2i", 0.1941, 0.225, 0.9483], ["O", "2i", 0.2193, 0.3899, 0.6138], ["O", "2i", 0.2432, 0.2633, 0.3376], ["O", "2i", 0.2712, 0.8441, 0.5335], ["O", "2i", 0.32, 0.5573, 0.8133], ["O", "2i", 0.2991, 0.7484, 0.2475], ["O", "2i", 0.288, 0.912, 0.8147]], "relaxed_in": "r²SCAN", "starting_structure": "a calculated one from the Alexandria database"}, "ground_state": {"method": "r²SCAN", "program": "dft", "energy_above_hull_meV_per_atom": 53, "magnetic_order": "ferromagnetic", "kind_of_order_is_decided_in_this_method": false}, "notes_on_the_results": {"notes": ["By Löwdin's projections, Cu1's d orbitals hold 9.17 electrons, and dxy + dx²−y² − (dxz + dyz)/2 − dz² is −0.65, with z along the axis of Vzz; Cu2's d orbitals hold 9.11 electrons, and dxy + dx²−y² − (dxz + dyz)/2 − dz² is −0.76, with z along the axis of Vzz. These counts move charge from anions to cations, so they compare only between sites with like neighbours, and to about 0.03 electron. A positive imbalance makes Vzz more positive, but uneven p orbitals, which aren't counted, often outweigh it.", "Where the asymmetry is near 1, Vzz's sign and axis say little.", "The remaining notes are on the crystal's structure and ground state.", "The magnetic order is undecided, since the lowest states are too close to rank with confidence.", "Without a U, the gap in r²SCAN of a compound with moments on an open d shell can be several times too narrow."]}, "run_times": {"this_property": ["r²SCAN single point with electric field gradients (21 atoms, 512 k-points, spin-polarised): 2.6 min on 16 vCPUs (AMD EPYC).", "r²SCAN single point (21 atoms, 512 k-points, spin-polarised): 3.5 min on 16 vCPUs (AMD EPYC).", "Together these used 97 vCPU-minutes."]}}